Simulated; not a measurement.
{"formula": "CaPu4O12", "space_group": "C2/m", "property": "orbital make-up of the electronic states", "method": {"name": "r²SCAN+U (U = 1 eV on Pu), with Löwdin's projections of the states", "program": "dft", "known_error": "We haven't tested it with a U on an f shell, and without a U another choice of orbitals often changes a share by 10 to 60% of itself, and typically moves a centre by 0.1 eV, or by 0.3 for an early metal's d and 0.7 for a metal's p."}, "notes": ["The DFT code projects the states on free atoms' orbitals, made orthogonal by Löwdin's method, and our own script averages over energy, so counts and shares are approximate.", "A shell's centre is the mean energy of the middle 80% of its filled states, over all its element's atoms, and its marks are the means around their 10% and 90% points. Its count includes its share of the bonds, so a formally empty shell has one too.", "What a shell has below the lowest energy that is counted, as in the 2s bands of N, O and F, is left out, so its count can be short.", "Energies are from the valence-band top, and states are counted down to −12 eV. A shell may have gaps between its marks, so its centre is a mean and needn't be a level. Weight in a distant band can pull a mark far out, and the centre too.", "The U lowers the filled states of the shell that it acts on and raises the empty ones, so these figures depend on its size.", "In reality the 5f states of Pu are much changed by spin–orbit coupling and by correlation, which are left out, so their figures are only a rough guide.", "The shares of the highest filled and the lowest empty state are means over any states that are degenerate with them. Those within 0.3 eV can differ, since a flatter band nearby can outweigh that state.", "The rest of the states lies in shells that aren't named, such as most elements' outer s, or in no orbital, as between the atoms. Most metals' empty p shells aren't projected on, so their neighbours' counts and shares take in part of that weight.", "The empty d shell of Ca is projected on for the shares, and not for the counts.", "The d shells of Ca and Pu are wide enough to take in part of the neighbours' states, so their weight in the filled states can be too high.", "The remaining notes are on the crystal's structure and ground state.", "r²SCAN+U can choose the wrong magnetic order, or give one to a crystal that really has none.", "With a U, an order of the f orbitals can distort a crystal far more than it really does."], "caution": "The crystal's structure or ground state is in some doubt; see the notes after the results.", "structure": {"cell": {"a": 11.335, "b": 8.236, "c": 8.12, "beta": 133.51}, "sites": [["Ca", "2a", 0, 0, 0], ["Pu", "4e", 0.25, 0.25, 0], ["Pu", "4f", 0.25, 0.25, 0.5], ["O", "4i", 0.226, 0, 0.4124], ["O", "4i", 0.2383, 0, 0.0547], ["O", "8j", 0.0188, 0.25, 0.8347], ["O", "8j", 0.1986, 0.2007, 0.6641]], "relaxed_in": "r²SCAN+U (U = 1 eV on Pu)", "starting_structure": "a calculated one from the Alexandria database"}, "values": {"filled_shells": {"Pu 6d": {"electrons_per_atom": 1.5, "centre_eV": -3.85, "lower_mark_eV": -4.9, "upper_mark_eV": -2.2}, "Pu 5f": {"electrons_per_atom": 4.8, "centre_eV": -2.04, "lower_mark_eV": -3.8, "upper_mark_eV": -0.5}, "O 2p": {"electrons_per_atom": 4.5, "centre_eV": -3.01, "lower_mark_eV": -4.6, "upper_mark_eV": -1.2}}, "shares_within_0.3_eV_of_the_valence_band_top_percent": {"Pu 5f": 57, "O 2p": 38, "Pu 6d": 1, "Ca 3d": 1, "the rest": 3}, "shares_within_0.3_eV_of_the_conduction_band_bottom_percent": {"Pu 5f": 82, "O 2p": 13, "Pu 6d": 1, "the rest": 2}, "shares_of_the_highest_filled_state_percent": {"Pu 5f": 50, "O 2p": 46, "the rest": 4}, "shares_of_the_lowest_empty_state_percent": {"Pu 5f": 91, "O 2p": 5, "Pu 6d": 2, "Ca 3d": 1, "the rest": 1}, "other_spins_edge_below_the_valence_band_top_eV": 0.84, "other_spins_edge_above_the_conduction_band_bottom_eV": 0.68, "top_and_bottom_have_opposite_spins": false}, "ground_state": {"method": "r²SCAN+U", "program": "dft", "energy_above_hull_meV_per_atom": 177, "magnetic_order": "ferromagnetic"}, "notes_on_the_results": {"notes": ["The remaining notes are on the crystal's structure and ground state.", "The crystal's relaxation began in space group I4/mmm with 17 atoms in the primitive cell, and didn't keep that symmetry.", "The ground state's moments on plutonium are the spins alone, without the orbital moments that spin–orbit coupling brings. The real moments on plutonium, and their order, may be quite different, or they may vanish.", "The electrons with a U may settle in several states, and this is the lowest that a search found in this cell."]}, "run_times": {"this_property": ["r²SCAN+U single point with density of states, 2 runs (17 atoms, 5×5×5 k-mesh, 10×10×10 k-mesh for the density of states, spin-polarised): 2.5 to 2.7 min each on 16 vCPUs (Intel Xeon).", "Of these, the runs added for the analysis of the shells (methods run: r²SCAN+U) used 43 vCPU-minutes.", "Of these, the runs added for the analysis of the band edges (methods run: r²SCAN+U) used 41 vCPU-minutes.", "A calculation may also rest on runs that weren't added for it."]}}